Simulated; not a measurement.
{"formula": "Ti2CoNiRh2Al2", "space_group": "P-4m2", "property": "magnetic ground state among collinear orders", "method": {"name": "r²SCAN", "program": "dft", "known_error": "On metals of V to Ni other than oxides and halides in our tests, it told rightly whether a magnet has a net moment or is an antiferromagnet in 82 of 96, made strong magnets' net moments 14% too large on average, and gave moments to 13 of 22 that have no magnetic order. Its competing phases and elements may have used any of our builds. Put on one zero, their energies agreed within 0.13 meV per atom in nine of ten, but about one magnetic run in fifty ended in another state."}, "notes": ["The moments are spins alone, and a site's is that within a sphere whose radius is about 0.4 of its atom's shortest bond.", "A label such as Rh2 counts that element's sites, in the structure's order.", "r²SCAN puts the magnetic metals Cr, Fe and Co too low in energy beside many of their compounds, so one that has been made can seem unstable, most of all where that element is among its competing phases.", "Plain r²SCAN's moments in the antiferromagnetic metals that we tested were about right where the measured ones are large, but 1 to 2 μB too high where those are about 2 μB or less. Plain r²SCAN also gives moments, small or large, to many metals that have no magnetic order."], "caution": "Some of these results are doubtful; see the notes after them.", "values": {"magnetic_order": "antiferromagnetic", "kind_of_order_is_decided_in_this_method": true, "net_moment_μB_per_formula_unit": 0.0, "site_moments_μB": {"Co": [1.44, -1.44], "Rh2": [0.12, -0.12]}, "list_of_orders": [{"order": "the ground state's order (spins opposed in all of the Co–Co pairs at 4.23 Å and none at 5.98 Å)", "energy_meV_per_magnetic_atom": -17.0}, {"order": "parallel spins", "energy_meV_per_magnetic_atom": 0}, {"order": "spins opposed in all of the Co–Co pairs at 4.23 Å and 1/3 at 5.98 Å", "energy_meV_per_magnetic_atom": 47}, {"order": "spins opposed in none of the Co–Co pairs at 4.23 Å and 1/3 at 5.98 Å", "energy_meV_per_magnetic_atom": 63}]}, "structure": {"cell": {"a": 4.227, "c": 5.977}, "sites": [["Ti", "2g", 0, 0.5, 0.2488], ["Co", "1a", 0, 0, 0], ["Ni", "1c", 0.5, 0.5, 0.5], ["Rh", "1b", 0.5, 0.5, 0], ["Rh", "1d", 0, 0, 0.5], ["Al", "2g", 0, 0.5, 0.7501]], "relaxed_in": "r²SCAN", "starting_structure": "a calculated one from the Open Quantum Materials Database"}, "ground_state": {"method": "r²SCAN", "program": "dft", "energy_above_hull_meV_per_atom": 18}, "notes_on_the_results": {"notes": ["By their coarse meshes of k-points, the list's energies can be several meV off.", "Spins are opposed in all of the Co–Co pairs at 4.23 Å and in none at 5.98 Å. The spins form alternating (110) layers, 3.0 Å apart.", "This is the lowest state found from seven collinear starts. The list's distances and energies, per Co, are from rougher runs with fewer k-points, on the structure relaxed from parallel spins. With the full k-points, and relaxed only where that promised a gain, this state lies 17.4 meV per Co below parallel spins. Relaxing this order promised next to no gain, so its structure is the one to which the parallel start relaxed. The list leaves out further states, from +114 up."]}}